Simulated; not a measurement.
{"formula": "AgZrTeO6", "space_group": "C2/c", "property": "band gap", "method": {"name": "HSE06, without phonons or spin–orbit coupling, but for the values that name the coupling", "program": "dft", "known_error": "We have no test on such magnets, and in our tests on 44 magnetic insulators of 3d metals HSE06 missed the measured gap by 0.7 eV on average."}, "notes": ["Whether the gap is direct is judged in the zone of the magnetic cell, which is twice as large as the crystal's primitive cell and folds its bands.", "That is with the moments along c, and is only an estimate, since a magnet's band edges may be other states in the two methods.", "The remaining notes are on the crystal's structure and ground state.", "r²SCAN can choose the wrong magnetic order, or give one to a crystal that really has none."], "caution": "The crystal's structure or ground state is in some doubt; see the notes after the results.", "structure": {"cell": {"a": 5.179, "b": 9.849, "c": 9.486, "beta": 91.47}, "sites": [["Ag", "4a", 0, 0, 0], ["Zr", "4e", 0, 0.2993, 0.25], ["Te", "4e", 0, 0.6226, 0.25], ["O", "8f", 0.1525, 0.4736, 0.3567], ["O", "8f", 0.1775, 0.2444, 0.86], ["O", "8f", 0.1983, 0.1405, 0.3674]], "relaxed_in": "r²SCAN", "starting_structure": "a calculated one from the Alexandria database"}, "values": {"band_gap_eV": 1.95, "gap_type": "indirect", "least_direct_gap_eV": 2.04, "band_gap_with_spin_orbit_eV": 1.94, "sizes_of_the_largest_moments_within_atomic_spheres_μB": {"Ag": 0.54}}, "ground_state": {"method": "r²SCAN", "program": "dft", "energy_above_hull_meV_per_atom": 87, "band_gap_eV": 0.64, "band_gap_with_spin_orbit_eV": 0.64, "magnetic_order": "antiferromagnetic"}, "notes_on_the_results": {"notes": ["The gap with spin–orbit coupling is HSE06's, less the 0.01 eV that the coupling takes from the gap in r²SCAN on this structure.", "The remaining notes are on the crystal's structure and ground state.", "The crystal's relaxation began in space group P-31c with 18 atoms in the primitive cell, and didn't keep that symmetry.", "Against the structure on which the magnetic orders were first compared, the lowest one's relaxation strains the crystal by up to 5.1% and shifts atoms by up to 0.53 Å."]}, "run_times": {"this_property": ["HSE06 single point with band energies (36 atoms, 16 k-points, bands at 9 k-points, spin-polarised): 76 s on 32 vCPUs (AMD EPYC)."]}}